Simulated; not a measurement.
{"formula": "C9H7FO2S", "space_group": "P-1", "property": "Bader charges", "method": {"name": "r²SCAN+rVV10, with Bader's analysis of an all-electron density by linearised augmented plane waves (LAPW), on the structure that was relaxed by PAW", "program": "dft", "known_error": "We give no figure for the error by LAPW, which is used since the crystal has a C–C bond under 1.3 Å. How the electrons of a short C–C bond, triple or double, are divided between its two carbons is sensitive to the method and the basis, so those carbons' own charges are less sure than an element's mean."}, "notes": ["Sites are numbered by element in the order of the structure's list, and are given only where an element's atoms differ by 0.05 e or more.", "A Bader charge is not an oxidation state: in a salt it's usually smaller, and in an alloy it also counts how the atoms share the space.", "Our own script averages the atoms' charges, and gives any maximum of the density on a bond between two like atoms of a non-metal or metalloid to those atoms.", "The remaining notes are on the crystal's structure and ground state.", "In a crystal of molecules, the gap in r²SCAN+rVV10 was typically 35 to 45% narrower than by G₀W₀ in our tests."], "structure": {"cell": {"a": 7.115, "b": 7.747, "c": 8.446, "alpha": 109.07, "beta": 100.65, "gamma": 104.23}, "sites": [["C", "2i", 0.0093, 0.2569, 0.4146], ["C", "2i", 0.0851, 0.7932, 0.4945], ["C", "2i", 0.1277, 0.307, 0.3051], ["C", "2i", 0.2779, 0.569, 0.8902], ["C", "2i", 0.3424, 0.1414, 0.9559], ["C", "2i", 0.3606, 0.6624, 0.0697], ["C", "2i", 0.3879, 0.6236, 0.7851], ["C", "2i", 0.4241, 0.2313, 0.1372], ["C", "2i", 0.4517, 0.195, 0.85], ["H", "2i", 0.0347, 0.2784, 0.1747], ["H", "2i", 0.1692, 0.8366, 0.4136], ["H", "2i", 0.132, 0.4555, 0.8349], ["H", "2i", 0.2273, 0.4576, 0.3635], ["H", "2i", 0.195, 0.031, 0.898], ["H", "2i", 0.3274, 0.5551, 0.6444], ["H", "2i", 0.3944, 0.1291, 0.7086], ["O", "2i", 0.1572, 0.9598, 0.1755], ["O", "2i", 0.4303, 0.2089, 0.4402], ["S", "2i", 0.2896, 0.1579, 0.272], ["F", "2i", 0.2523, 0.6103, 0.171]], "relaxed_in": "r²SCAN+rVV10", "starting_structure": "a measured one from the Crystallography Open Database"}, "values": {"mean_charges_e": {"C": 0.01, "H": 0.11, "O": -1.38, "S": 2.63, "F": -0.69}, "charges_of_unlike_sites_e": {"C1": -0.37, "C2": 0.04, "C3": -0.04, "C4": 0.02, "C5": 0.02, "C6": 0.53, "C7": 0.03, "C8": -0.2, "C9": 0.03, "H1": 0.1, "H2": 0.22, "H3": 0.08, "H4": 0.11, "H5": 0.08, "H6": 0.07, "H7": 0.1}, "mean_basin_volumes_Å3": {"C": 11.4, "H": 5.8, "O": 18.8, "S": 6.8, "F": 15.1}}, "ground_state": {"method": "r²SCAN+rVV10", "program": "dft", "energy_above_hull_meV_per_atom": 367, "magnetic_order": "none"}, "notes_on_the_results": {"notes": ["The remaining notes are on the crystal's structure and ground state.", "Its volume ends 8% smaller than in the measured structure from which it began. The calculation leaves out thermal and zero-point expansion."]}, "run_times": {"this_property": ["r²SCAN+rVV10 all-electron LAPW single point with Bader charges (40 atoms, 120 k-points): 6.1 min on 16 vCPUs (Intel Xeon)."]}}